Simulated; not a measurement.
{"formula": "V3TeCl7", "space_group": "P3m1", "property": "refractive index and optical absorption", "method": {"name": "r²SCAN+U+rVV10 by independent particles, moved to HSE06's gap, without excitons, local fields, phonons or spin–orbit coupling", "program": "dft", "known_error": "We have no test on magnets, and in our tests on 54 other crystals with direct gaps over 1.2 eV, it missed the refractive index measured below the gap by 3% on average."}, "notes": ["Spin–orbit coupling, which is left out, narrows the band gap by an estimated 0.08 eV, and may move the onsets by as much.", "HSE06 can hold up moments and open a false gap in a compound that is really a metal, as many with one d electron or a mixed valence are.", "The onsets share the error of HSE06's gap. In our tests on 44 magnetic insulators of 3d metals, HSE06 missed the measured gap, mostly an edge of absorption, by 0.7 eV on average, and was usually too wide.", "The remaining notes are on the crystal's structure and ground state.", "In our tests on five chlorides and bromides, the gap in r²SCAN with a U was up to 1.5 eV too narrow.", "r²SCAN+U+rVV10 can choose the wrong magnetic order, or give one to a crystal that really has none."], "caution": "Some of these results are doubtful; see the notes after them.", "values": {"refractive_index_at_long_wavelengths": 2.18, "electronic_permittivity": 4.76, "refractive_index_at_589_nm": 2.59, "refractive_index_at_589_nm_by_polarisation": {"across c": 2.71, "along c": 2.31}, "birefringence_at_long_wavelengths": 0.107, "birefringence_at_589_nm": 0.472, "abbe_number": null, "onset_of_direct_absorption_at_1_per_μm_eV": 2.24, "onset_above_band_gap_eV": 0.02, "onset_of_direct_absorption_at_10_per_μm_eV": 2.24, "direct_absorption_at_589_nm_per_μm": 0, "efficiency_of_an_ideal_solar_cell_0.5_μm_thick_by_direct_absorption_percent": 14.7}, "structure": {"cell": {"a": 7.121, "c": 6.113}, "sites": [["V", "3d", 0.1646, 0.8354, 0], ["Te", "1a", 0, 0, 0.2897], ["Cl", "1b", "1/3", "2/3", 0.7637], ["Cl", "3d", 0.4933, 0.5067, 0.2074], ["Cl", "3d", 0.8408, 0.1592, 0.7838]], "relaxed_in": "r²SCAN+U+rVV10 (U = 1 eV on V)", "starting_structure": "a calculated one, made by putting other elements into a structure from the Materials Project or the Crystallography Open Database and relaxing it with the learned potential PET-OMat"}, "ground_state": {"method": "r²SCAN+U+rVV10", "program": "dft", "energy_above_hull_meV_per_atom": 143, "magnetic_order": "antiferromagnetic"}, "notes_on_the_results": {"notes": ["Every transition is moved up by 1.17 eV, which makes the least direct gap 2.24 eV, as in HSE06. The band gap in HSE06 is 2.22 eV, and without phonons nothing is absorbed between the two.", "The transition across r²SCAN+U+rVV10's least direct gap is weak: its Kane energy 2|p|²/m is 0.05 eV, as a mean over polarisations (0.08 across c and 0.00 along c). No transition at that point up to 3.0 eV higher has a mean Kane energy of 1 eV. But absorption is strong just above that gap, so the transition across the least direct gap doesn't describe the edge.", "The polarisations' onsets lie close together: their spread, from where one reaches 1 per μm to where all do, is 0.02 eV.", "Up to 9 eV, the mean ε₂, smoothed by 0.1 eV, has 5 peaks, of which the lowest in energy and the most prominent are 3.1 at 2.3 eV, 1.6 at 3.2 eV, 4.7 at 5.3 eV and 3.5 at 6.8 eV.", "The mean index doesn't rise from 656 nm to 486, where it is 2.39 and 2.11, so it has no Abbe number.", "Sunlight (AM1.5G) offers 10.3 mA/cm² above the band gap of 2.22 eV, of which a film 500 nm thick on a mirror, with no reflection at its front, absorbs 8.3. With only the radiative loss of a perfect absorber with that gap, a film's efficiency would be 14.7%. That is as uncertain as the absorption near the edge.", "The shift exceeds the gap that it corrects, so the strength of the absorption near the edge is uncertain. Where that absorption is strong, the index is uncertain too, even at long wavelengths. In a magnet one shift for all transitions is crude, and those within an ion's own shell, which colour many such crystals, are missing. Its magnetic order, with its orbitals, has less symmetry than the given structure, and so adds to any difference between polarisations. Domains, or warmth, would average that part out. Local fields would lower the index and the absorption most for light polarised perpendicular to its layers. In our tests on four layered semiconductors, that index less the one within the layers was 0.2 to 0.6 too high, so a large birefringence may be half the real one, and a small one many times too small or of the wrong sign. If p, d or f levels of Te form a band edge, spin–orbit coupling mixes them, which can brighten a weak or forbidden transition, though not one that parity forbids.", "The order of its spins splits polarisations that the given structure makes alike, so the spread of the onsets is unsure, and the birefringence may owe something to that order.", "The remaining notes are on the crystal's structure and ground state.", "Another structure of this formula, one built by analogy with a form of Nb₃TeCl₇, in space group P-3m1, lies 6 meV per atom below the crystal.", "In its magnetic order, a distortion shifts atoms by up to 0.01 Å, which is averaged out in the structure that is given."]}, "run_times": {"this_property": ["HSE06 single point with band energies (22 atoms, 18 k-points, bands at 7 k-points, spin-polarised): 4.6 min on 16 vCPUs (Intel Xeon).", "r²SCAN+U+rVV10 single point with independent-particle optics (22 atoms, 108 k-points, 232 bands, k·p interpolation between the k-points, spin-polarised): 3.5 min on 16 vCPUs (AMD EPYC).", "r²SCAN+U+rVV10 single point with independent-particle optics (22 atoms, 108 k-points, 1 k-point for the optics, 63 empty bands, spin-polarised): 3.9 min on 16 vCPUs (Intel Xeon).", "Together these used 3.2 vCPU-hours."]}}